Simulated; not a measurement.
{"formula": "C24H28B2N16O2Sr", "space_group": "P-1", "property": "relaxed structure and formation energy", "method": {"name": "r²SCAN+rVV10", "program": "dft", "known_error": "On molecular and organic crystals with hydrogen in our tests, none with a Hubbard U, it put 14 formation energies 0.1 eV per atom below their measured enthalpies, and made volumes 5% too small, on average. Its competing phases and elements may have used one too. Put on one zero, their energies agreed within 0.13 meV per atom in nine of ten, but about one magnetic run in fifty ended in another state."}, "notes": ["The hull is built from a list of measured and predicted phases of these elements, in the same method. Most of those were relaxed by a learned potential and then loosely by DFT, which in a few left the potential's cell as it was.", "The formation energy leaves out zero-point energy, which matters with so much hydrogen.", "An organic compound can lie far above the hull and still keep, since its bonds change only over high barriers.", "The groups are judged by their atoms' distances, and leave out bonds to metals.", "A label such as C1 counts that element's sites, in the structure's order.", "Our list of phases has no other structure of this formula, so none was compared.", "The gap in r²SCAN+rVV10 is typically 20 to 30% too narrow, by our tests."], "values": {"formation_energy_eV_per_atom": -0.231, "energy_above_hull_meV_per_atom": 175, "cohesive_energy_eV_per_atom": 4.99, "band_gap_eV": 4.63, "gap_is_direct": false, "least_direct_gap_eV": 4.65, "density_g_per_cm3": 1.49, "volume_Å3_per_atom": 10.41, "magnetic_order": "none", "covalent_groups_of_non_metals_per_formula_unit": {"C12H12BN8": 2, "H2O": 2}, "dimensions_of_bonding": 1, "is_polar": false, "nearest_neighbours_Å": {"O–H": 0.99, "C–H": 1.08, "C–N": 1.32, "B–N": 1.54, "Sr–O": 2.47}, "neighbours": {"Sr": "2 O at 2.47 Å and 4 N (2 at 2.63 and 2 at 2.64 Å) [SrO₂N₄ octahedron, angles 79 to 101°]", "B": "4 N at 1.54 Å", "C1, C2, C3, C4, C7, C8, C10 and C11": "1 H at 1.08 Å, 1 C at 1.37 Å and 1 N at 1.37 to 1.38 Å (C–C–N 107 to 110°)", "C5, C6, C9 and C12": "1 H at 1.08 Å and 2 N at 1.32 to 1.36 Å (N–C–N 112°)", "O": "2 H at 0.99 Å (107° apart) and 1 Sr at 2.47 Å", "N1 and N2": "2 C at 1.32 to 1.38 Å (105° apart) and 1 Sr at 2.63 to 2.64 Å", "N3, N4, N5 and N8": "2 C at 1.35 to 1.38 Å (106° apart) and 1 B at 1.54 Å", "N6 and N7": "2 C at 1.32 to 1.37 Å (105° apart)", "H1, H2, H3, H4, H5, H6, H7, H8, H9, H11, H12 and H14": "1 C at 1.08 Å", "H10 and H13": "1 O at 0.99 Å, facing 1 N at 1.73 to 1.74 Å (O–H···N 170 to 177°)"}, "lowest_mixture_of_other_formulas": [{"formula": "NH3", "space_group": "P2_13", "share_of_atoms": 0.365, "formation_energy_eV_per_atom": -0.365, "structure_is_from": "the Materials Project"}, {"formula": "C3H6N6", "space_group": "P2_1/c", "share_of_atoms": 0.274, "formation_energy_eV_per_atom": -0.23}, {"formula": "C", "share_of_atoms": 0.274}, {"formula": "Sr3(BO3)2", "space_group": "R-3c", "share_of_atoms": 0.05, "formation_energy_eV_per_atom": -3.147, "structure_is_from": "the Materials Project"}, {"formula": "BN", "space_group": "P6_3/mmc", "share_of_atoms": 0.036, "formation_energy_eV_per_atom": -1.409, "structure_is_from": "the Materials Project"}], "energy_above_that_mixture_meV_per_atom": 175}, "structure": {"cell": {"a": 9.209, "b": 9.672, "c": 10.364, "alpha": 94.91, "beta": 106.8, "gamma": 117.22}, "sites": [["Sr", "1a", 0, 0, 0], ["B", "2i", 0.2636, 0.6243, 0.3579], ["C", "2i", 0.0159, 0.187, 0.327], ["C", "2i", 0.0522, 0.4477, 0.803], ["C", "2i", 0.0621, 0.3401, 0.3863], ["C", "2i", 0.1195, 0.3673, 0.8787], ["C", "2i", 0.1598, 0.7908, 0.2148], ["C", "2i", 0.2123, 0.3463, 0.256], ["C", "2i", 0.3043, 0.2383, 0.6727], ["C", "2i", 0.3252, 0.8507, 0.5573], ["C", "2i", 0.3664, 0.6595, 0.6255], ["C", "2i", 0.3885, 0.8847, 0.6997], ["C", "2i", 0.4034, 0.2645, 0.5913], ["C", "2i", 0.4357, 0.6942, 0.1922], ["O", "2i", 0.3095, 0.1639, 0.0235], ["N", "2i", 0.0148, 0.7827, 0.1327], ["N", "2i", 0.1112, 0.1918, 0.2453], ["N", "2i", 0.1275, 0.6541, 0.2567], ["N", "2i", 0.1886, 0.4422, 0.3407], ["N", "2i", 0.3097, 0.7051, 0.5097], ["N", "2i", 0.4066, 0.2644, 0.8084], ["N", "2i", 0.4142, 0.7642, 0.7417], ["N", "2i", 0.4298, 0.6929, 0.3215], ["H", "2i", 0.0164, 0.3842, 0.4556], ["H", "2i", 0.0796, 0.9251, 0.6626], ["H", "2i", 0.1163, 0.5663, 0.787], ["H", "2i", 0.1676, 0.2039, 0.6424], ["H", "2i", 0.2549, 0.406, 0.9383], ["H", "2i", 0.3028, 0.392, 0.2027], ["H", "2i", 0.2908, 0.8934, 0.2461], ["H", "2i", 0.2881, 0.9151, 0.4873], ["H", "2i", 0.3222, 0.6638, 0.1016], ["H", "2i", 0.346, 0.2042, 0.9465], ["H", "2i", 0.3702, 0.5492, 0.6205], ["H", "2i", 0.3698, 0.2554, 0.4811], ["H", "2i", 0.4188, 0.1963, 0.1036], ["H", "2i", 0.4128, 0.9857, 0.7738]], "relaxed_in": "r²SCAN+rVV10", "before_relaxation": {"source": "a measured one from the Crystallography Open Database", "space_group": "P-1", "cell": {"a": 9.41, "b": 9.809, "c": 10.525, "alpha": 94.04, "beta": 107.87, "gamma": 117.87}, "sites": [["Sr", "1a", 0, 0, 0], ["B", "2i", 0.2643, 0.6258, 0.3542], ["C", "2i", 0.0143, 0.1906, 0.3187], ["C", "2i", 0.0498, 0.4401, 0.8002], ["C", "2i", 0.0612, 0.3401, 0.3793], ["C", "2i", 0.1144, 0.3595, 0.8732], ["C", "2i", 0.1636, 0.7931, 0.2133], ["C", "2i", 0.2068, 0.3496, 0.2495], ["C", "2i", 0.3072, 0.2319, 0.6701], ["C", "2i", 0.324, 0.8438, 0.5543], ["C", "2i", 0.3702, 0.6591, 0.6205], ["C", "2i", 0.3878, 0.8761, 0.6931], ["C", "2i", 0.405, 0.261, 0.5928], ["C", "2i", 0.4359, 0.6995, 0.1929], ["O", "2i", 0.3039, 0.1576, 0.0216], ["N", "2i", 0.0205, 0.7882, 0.1351], ["N", "2i", 0.1054, 0.1963, 0.2367], ["N", "2i", 0.1297, 0.6565, 0.2544], ["N", "2i", 0.1868, 0.4439, 0.3349], ["N", "2i", 0.31, 0.7018, 0.5041], ["N", "2i", 0.4075, 0.2567, 0.8069], ["N", "2i", 0.4176, 0.7589, 0.7357], ["N", "2i", 0.429, 0.6951, 0.32], ["H", "2i", 0.023, 0.375, 0.444], ["H", "2i", 0.0679, 0.9025, 0.6692], ["H", "2i", 0.114, 0.5413, 0.7889], ["H", "2i", 0.178, 0.195, 0.639], ["H", "2i", 0.238, 0.395, 0.929], ["H", "2i", 0.278, 0.391, 0.2], ["H", "2i", 0.29, 0.892, 0.244], ["H", "2i", 0.293, 0.897, 0.487], ["H", "2i", 0.334, 0.668, 0.106], ["H", "2i", 0.355, 0.204, 0.96], ["H", "2i", 0.366, 0.561, 0.615], ["H", "2i", 0.379, 0.251, 0.5], ["H", "2i", 0.403, 0.212, 0.089], ["H", "2i", 0.4087, 0.9647, 0.7517]]}}, "measured": ["Measured at an unlisted temperature: a = 9.410 Å, b = 9.809 Å, c = 10.525 Å, α = 94.04°, β = 107.87° and γ = 117.87° (Inorganic Chemistry, 2003; COD 4313562). The relaxed volume is 3.9% smaller. In the measured cell, the relaxed fractional coordinates put every atom but H within 0.12 Å of its measured place, and every H within 0.29 Å. A measured place of H is often rough, above all where it was found with X-rays, which hardly see H and put it too near the atom that it is bonded to."], "notes_on_the_results": {"notes": ["DFT reaches this structure both by itself and after a learned potential has taken the relaxation's first steps. No distortion of lower symmetry was looked for, except any that an order of spins or orbitals brings, so the crystal may be unstable against one.", "The strongest bonds, judged by their lengths, form chains, and the shortest contact between those is N–H at 1.73 Å. Between atoms other than H it is O–N at 2.72 Å.", "The formation energy is relative to fcc Sr (ferromagnetic in r²SCAN+rVV10, unlike the real metal; the moments lower it by about 8 meV per atom), α-rhombohedral B, graphite, O₂ molecules, N₂ molecules and H₂ molecules.", "No moments survive from a start with parallel spins.", "The band gap is indirect, from the zone-boundary point k = (0, 0.5, 0) to a point near k = (0.33, 0.29, 0.08). At their nearest, the two edges' k-points lie 0.26 Å⁻¹ apart. The least direct gap lies at a point near k = (0.02, 0.45, 0.17). Here k is in the reciprocal axes of the conventional cell."]}, "run_times": {"relaxation_and_ground_state": ["The learned potential PET-MAD, first guess at the structure, which DFT may not use (73 atoms): 58 s on 4 vCPUs (AMD EPYC).", "r²SCAN+rVV10 single point, 2 runs (73 atoms, 12 k-points, spin-polarised): 18 to 20 s each on 16 vCPUs (AMD EPYC).", "r²SCAN+rVV10 relaxation, 4 runs (73 atoms): from 20 s (12 k-points, 5 steps) to 44 s (12 k-points, 12 steps) on 16 vCPUs (AMD EPYC), summing to 2.1 min.", "r²SCAN+rVV10 single point with band energies, 3 runs (73 atoms, 12 k-points): from 14 s (bands at 15 k-points) to 54 s (bands at 70 k-points) on 16 vCPUs (AMD EPYC), summing to 95 s.", "Together these used 73 vCPU-minutes."]}}